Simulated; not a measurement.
{"formula": "Ag2Ga4Al3", "space_group": "C2/m", "property": "optical response and colour of a metal", "method": {"name": "r²SCAN", "program": "dft", "known_error": "In our tests on 21 metals, its reflectance near 633 nm missed the measured one by 4 percentage points in the median, but by 19 to 28 in copper, TiN and AuAl₂, and in an earlier test by 38 in VN."}, "notes": ["The spectrum is that of independent particles, without local fields or spin–orbit coupling. The free electrons' damping isn't calculated, but taken as 0.1 eV. The transitions between bands are smeared by 0.1 eV, and their lifetimes, which would smooth peaks and dips, are left out.", "A reflectance is a flat surface's at normal incidence, and the colour is that of its mirror reflection in daylight. They and ε are means over polarisations. The film is free-standing and has that mean ε, and the sunlight is AM1.5G. The sphere is far smaller than the wavelength, and a value for a range is a mean over photon energy.", "r²SCAN puts the filled d bands of Ag too high, so any transitions from them begin too low, in a true metal by some tenths of an eV.", "The lowest plasmon is taken as the first energy at which ε₁ rises through zero with an ε₂ under 2, or under 5 if that zero is sharp. The strongest peak of energy loss can lie far higher. Over 8 eV ε₁ often grazes zero, so the plasmon can be many eV wide, and another zero could have counted. Its energy hasn't been tested against measurement."], "caution": "The crystal's structure or ground state is in some doubt; see the notes after the results.", "values": {"unscreened_plasma_energy_of_free_electrons_eV": 6.7, "least_unscreened_plasma_energy_over_polarisations_eV": 5.32, "polarisation_of_plasmon_and_onset": "in the direction in which the crystal conducts best", "lowest_plasmon_eV": 13.41, "interband_onset_eV": null, "reflectance_percent": {"450 nm": 76, "550 nm": 76, "633 nm": 77, "650 nm": 77}, "permittivity_at_633_nm": {"ε1": -24, "ε2": 31}, "interband_ε2": {"0.5 eV": 131, "0.75 eV": 83, "1 eV": 65, "1.25 eV": 52, "1.5 eV": 42, "2 eV": 30, "3 eV": 14, "5 eV": 2.7}, "plasmonic_quality_−ε1/ε2_at_633_nm": 0.78, "colour_CIELAB": {"L*": 90, "a*": 0, "b*": 0, "C*": 0}, "sunlight_absorbed_by_an_opaque_piece_percent": 21, "daylight_through_a_10_nm_film_percent": 12, "width_of_hyperbolic_range_eV": 0.0, "absorption_of_a_small_sphere_in_water_um2_per_um3": {"400 to 700 nm": 7.3, "700 to 1350 nm": 2.1}, "mean_interband_ε2_from_800_to_2500_nm": 69}, "structure": {"cell": {"a": 18.768, "b": 2.849, "c": 6.809, "beta": 118.08}, "sites": [["Ag", "4i", 0.3735, 0, 0.6863], ["Ga", "4i", 0.2035, 0, 0.692], ["Ga", "4i", 0.4633, 0, 0.2913], ["Al", "2a", 0, 0, 0], ["Al", "4i", 0.1635, 0, 0.0202]], "relaxed_in": "r²SCAN", "starting_structure": "a calculated one from the Alexandria database"}, "ground_state": {"method": "r²SCAN", "program": "dft", "energy_above_hull_meV_per_atom": 79, "magnetic_order": "none"}, "notes_on_the_results": {"notes": ["The free electrons' plasma energy is 6.70 eV (7.4 along a, 7.1 along b and 5.3 perpendicular to the ab plane). The plasmon is given for light polarised in the direction in which the crystal conducts best. With the transitions between bands, the lowest plasmon lies at 13.41 eV, where that polarisation's ε₁ rises through zero and ε₂, with the free electrons' part, is 0.51.", "For light polarised in the direction in which the crystal conducts best, the ε₂ of the transitions between bands is already over 1 at 0.3 eV, the lowest energy that is looked at, so no onset is given. A clear window, in which it stays under 1 just above the plasmon, is looked for only where the plasmon lies under 5 eV.", "At 633 nm, by axis, ε is −33 + 25i along b, −26 + 25i at 13° from a and −13 + 42i at 15° from c. Depending on the polarisation, the reflectance runs from 71 to 82%, a contrast of 11 points.", "The absorption of a small sphere of it in water has no strong, clear peak between 0.5 and 5 eV, but rises to 88 μm² per μm³ by 5 eV. The sphere's plasmon needs ε₁ near −3.5 and a small ε₂.", "The remaining notes are on the crystal's structure and ground state.", "The crystal's relaxation moved far from the starting structure."]}, "run_times": {"this_property": ["r²SCAN single point with independent-particle optics (9 atoms, 405 k-points, 99 bands, k·p interpolation between the k-points): 3.1 min on 4 vCPUs (Intel Xeon)."]}}